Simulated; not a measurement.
{"material": "amorphous Hf₂Ta₂O₉ on 4H-SiC", "family": "amorphous insulators on GaN and silicon carbide", "design": {"channel": "4H-SiC", "host": "Hf", "guest": "Ta", "share": 0.5, "nitrogen": 0}, "what": "one cell of amorphous Hf₂Ta₂O₉", "formula": "Hf16Ta16O72", "method": "Quenched from the melt with the learned potential PET-MAD, which also gave the vibrations, and relaxed with its cell in r²SCAN (our DFT code). The gap with vibrations is from one snapshot, so its difference from the gap at rest is noisy. A gap is at Γ. It passes over one filled level for every 20 anions, and up to as many empty ones that are spread over fewer than ten atoms. The optical permittivity is from r²SCAN in VASP.", "check_against_measurements": {"summary": "Barriers for holes were compared with 18 photoemission values from three groups, mostly of simple oxides on GaN. A change of insulator within one group's values was 0.63 eV off, against 1.03 eV for predicting no change, but among the metal oxides alone it was hardly better than predicting no change. Barriers for electrons failed the same check (1.6 eV off, no better than no change), and oxynitrides, the interface's own dipole and the other properties are unchecked.", "properties": {"barrier for holes": {"bar": "missed, with an error in a change of 0.63 eV, where 0.5 was allowed and predicting no change gives 1.03", "least_change_taken_as_resolved": "0.65 eV"}}, "failed": {"barrier for electrons": "an error in a change of 1.63 eV, against a bar of 0.50 and 1.60 for predicting no change"}}, "caveats": ["The hybrid's gaps of these glasses can miss those of real films by about 2 eV either way. Silica's is 9.9 eV against a measured 8.9 (Afanas'ev and Stesmans, 2000), and MgO's barriers on GaN are 2.3 eV for holes and 0.1 for electrons, against a measured 1.2 and 2.8 (Supardan and colleagues, 2019)."], "caution": "Some of these results are doubtful; see the notes after them.", "quench_ps": 14.1, "partly_crystallised": false, "density_g_cm3": 7.353, "optical_permittivity_zz": 3.821, "gap_ev": {"r2scan": 4.418, "hse06": 5.244, "dielectric_dependent_pbe0": 6.125, "dielectric_dependent_pbe0_with_vibrations": 6.097}, "cations": {"Hf": {"anions_around": 6.125, "median_bond_angstrom": 2.102}, "Ta": {"anions_around": 5.438, "median_bond_angstrom": 1.924}}, "largest_force_left_ev_angstrom": 0.041, "structure_from_learned_potential": {"lattice_angstrom": [[11.575, 0.0, 0.0], [0.0, 11.575, 0.0], [0.0, 0.0, 11.575]], "sites_fractional": [["O", 0.0921, 0.4952, 0.9136], ["O", 0.2922, 0.4377, 0.7271], ["O", 0.6441, 0.2275, 0.2706], ["O", 0.8196, 0.215, 0.1286], ["O", 0.1798, 0.7347, 0.5621], ["O", 0.611, 0.3462, 0.0773], ["O", 0.6353, 0.8788, 0.6198], ["O", 0.3983, 0.0621, 0.5791], ["Ta", 0.0389, 0.8154, 0.5751], ["O", 0.4851, 0.165, 0.1271], ["Ta", 0.0105, 0.6005, 0.8086], ["O", 0.5969, 0.2179, 0.6316], ["O", 0.083, 0.9608, 0.6103], ["Ta", 0.0015, 0.8023, 0.0726], ["Ta", 0.2234, 0.5469, 0.9928], ["O", 0.4364, 0.9528, 0.241], ["Hf", 0.5882, 0.719, 0.5705], ["O", 0.4868, 0.7629, 0.4361], ["O", 0.4176, 0.3921, 0.1935], ["O", 0.1982, 0.952, 0.8224], ["Hf", 0.8386, 0.2498, 0.3004], ["Hf", 0.9923, 0.1927, 0.4937], ["Ta", 0.0244, 0.6799, 0.3157], ["O", 0.1453, 0.2899, 0.5556], ["O", 0.2362, 0.3168, 0.3461], ["O", 0.2591, 0.5122, 0.4866], ["Hf", 0.2826, 0.8591, 0.1926], ["O", 0.388, 0.8763, 0.7591], ["O", 0.863, 0.5486, 0.7911], ["O", 0.0122, 0.229, 0.2698], ["Hf", 0.3143, 0.6897, 0.4641], ["O", 0.3329, 0.1192, 0.8911], ["O", 0.7264, 0.0639, 0.7037], ["O", 0.0052, 0.8095, 0.413], ["O", 0.2217, 0.1219, 0.6715], ["O", 0.2804, 0.8141, 0.356], ["Hf", 0.1732, 0.1829, 0.256], ["O", 0.5269, 0.4482, 0.7343], ["O", 0.5852, 0.0501, 0.4194], ["Hf", 0.2812, 0.469, 0.2916], ["O", 0.0767, 0.9283, 0.0124], ["O", 0.8658, 0.848, 0.5985], ["O", 0.2323, 0.7045, 0.0351], ["Ta", 0.284, 0.1764, 0.5128], ["Ta", 0.7972, 0.9179, 0.7235], ["Hf", 0.4005, 0.5665, 0.7712], ["Hf", 0.2905, 0.8057, 0.8861], ["O", 0.6175, 0.8154, 0.0285], ["O", 0.453, 0.7001, 0.8875], ["O", 0.1076, 0.8018, 0.2005], ["Ta", 0.5196, 0.6961, 0.2786], ["O", 0.0645, 0.5111, 0.6706], ["Ta", 0.7017, 0.8827, 0.1452], ["Ta", 0.6182, 0.7139, 0.8925], ["O", 0.6243, 0.653, 0.7333], ["O", 0.2441, 0.6436, 0.8235], ["O", 0.6935, 0.6324, 0.4749], ["O", 0.1686, 0.6076, 0.3215], ["O", 0.3182, 0.9142, 0.0176], ["O", 0.9778, 0.1654, 0.6622], ["O", 0.4233, 0.7433, 0.1663], ["O", 0.8606, 0.1223, 0.4125], ["Ta", 0.347, 0.0347, 0.7532], ["Hf", 0.4029, 0.2983, 0.041], ["O", 0.7234, 0.3171, 0.8189], ["O", 0.9369, 0.6741, 0.181], ["O", 0.6693, 0.5733, 0.9346], ["O", 0.6033, 0.5765, 0.2133], ["O", 0.9053, 0.3388, 0.4572], ["Hf", 0.7048, 0.4799, 0.7749], ["O", 0.5632, 0.4088, 0.4186], ["O", 0.0163, 0.7353, 0.7197], ["O", 0.5137, 0.063, 0.7636], ["O", 0.148, 0.1171, 0.4268], ["O", 0.7669, 0.4176, 0.2992], ["O", 0.7152, 0.4393, 0.6045], ["O", 0.6614, 0.7995, 0.2725], ["Ta", 0.6664, 0.1945, 0.0939], ["O", 0.9966, 0.7023, 0.9446], ["O", 0.368, 0.1442, 0.3636], ["Hf", 0.7986, 0.4911, 0.4528], ["O", 0.2503, 0.2222, 0.0883], ["Ta", 0.1899, 0.4356, 0.6078], ["O", 0.9378, 0.5839, 0.4173], ["O", 0.8563, 0.8809, 0.1033], ["O", 0.36, 0.4642, 0.9502], ["O", 0.9324, 0.9706, 0.7963], ["O", 0.5053, 0.26, 0.8963], ["Ta", 0.4998, 0.0872, 0.2845], ["Hf", 0.2073, 0.0567, 0.0013], ["Ta", 0.0638, 0.0653, 0.7554], ["Hf", 0.5795, 0.0431, 0.5889], ["O", 0.6841, 0.1124, 0.9487], ["Hf", 0.5396, 0.3664, 0.5786], ["O", 0.4229, 0.6457, 0.6156], ["O", 0.2048, 0.4772, 0.1353], ["O", 0.2056, 0.0252, 0.1828], ["O", 0.6549, 0.0318, 0.176], ["O", 0.0893, 0.1385, 0.8942], ["Hf", 0.5902, 0.4085, 0.2486], ["O", 0.7381, 0.8196, 0.8378], ["Ta", 0.6221, 0.1887, 0.8171], ["O", 0.4063, 0.5846, 0.341], ["O", 0.3748, 0.3046, 0.5535]]}, "structure_after_r2scan": {"lattice_angstrom": [[11.367, 0.2, 0.16], [0.2, 11.855, -0.181], [0.16, -0.181, 11.578]], "sites_fractional": [["O", 0.0865, 0.4883, 0.8972], ["O", 0.3028, 0.4576, 0.7137], ["O", 0.6397, 0.2273, 0.276], ["O", 0.8298, 0.1921, 0.1476], ["O", 0.1806, 0.7269, 0.5593], ["O", 0.6433, 0.3421, 0.0855], ["O", 0.6322, 0.8856, 0.6137], ["O", 0.4006, 0.0532, 0.5854], ["Ta", 0.0416, 0.8152, 0.5757], ["O", 0.4918, 0.1718, 0.125], ["Ta", 0.0082, 0.5964, 0.7925], ["O", 0.594, 0.2202, 0.6291], ["O", 0.092, 0.9523, 0.6231], ["Ta", 0.022, 0.784, 0.0665], ["Ta", 0.2098, 0.5414, 0.9834], ["O", 0.4354, 0.9666, 0.2394], ["Hf", 0.59, 0.727, 0.567], ["O", 0.4961, 0.7541, 0.4252], ["O", 0.4161, 0.3895, 0.1802], ["O", 0.2004, 0.9563, 0.8292], ["Hf", 0.8288, 0.2456, 0.3161], ["Hf", 0.9896, 0.1977, 0.5035], ["Ta", 0.0332, 0.6855, 0.3138], ["O", 0.1453, 0.2844, 0.568], ["O", 0.2159, 0.3348, 0.3323], ["O", 0.2724, 0.5083, 0.473], ["Hf", 0.2842, 0.8718, 0.2082], ["O", 0.3953, 0.8761, 0.7758], ["O", 0.8611, 0.5455, 0.7658], ["O", 0.008, 0.2167, 0.2991], ["Hf", 0.317, 0.6888, 0.4522], ["O", 0.3347, 0.1147, 0.9081], ["O", 0.7289, 0.0669, 0.7004], ["O", 0.0028, 0.8114, 0.4154], ["O", 0.2227, 0.1186, 0.6893], ["O", 0.2855, 0.828, 0.3691], ["Hf", 0.1754, 0.185, 0.2697], ["O", 0.523, 0.4526, 0.7319], ["O", 0.5839, 0.0548, 0.4151], ["Hf", 0.2802, 0.4724, 0.279], ["O", 0.0855, 0.9118, 0.0062], ["O", 0.8657, 0.8585, 0.5954], ["O", 0.1991, 0.7026, 0.0289], ["Ta", 0.2816, 0.166, 0.5317], ["Ta", 0.7933, 0.9203, 0.7249], ["Hf", 0.4053, 0.587, 0.7555], ["Hf", 0.2774, 0.8081, 0.8964], ["O", 0.6228, 0.8142, 0.028], ["O", 0.4434, 0.6995, 0.8975], ["O", 0.1113, 0.8093, 0.2083], ["Ta", 0.5261, 0.6934, 0.2663], ["O", 0.0784, 0.5129, 0.655], ["Ta", 0.7096, 0.8798, 0.1429], ["Ta", 0.6112, 0.7164, 0.8911], ["O", 0.6022, 0.6542, 0.7291], ["O", 0.2425, 0.6462, 0.8232], ["O", 0.7079, 0.6354, 0.4857], ["O", 0.1861, 0.6245, 0.3244], ["O", 0.3155, 0.9087, 0.0271], ["O", 0.978, 0.16, 0.6712], ["O", 0.4218, 0.749, 0.165], ["O", 0.8436, 0.1364, 0.44], ["Ta", 0.3542, 0.0305, 0.7649], ["Hf", 0.3877, 0.2864, 0.0347], ["O", 0.7243, 0.3214, 0.8061], ["O", 0.9587, 0.6654, 0.1742], ["O", 0.671, 0.5785, 0.9236], ["O", 0.6137, 0.5693, 0.2054], ["O", 0.9104, 0.3455, 0.471], ["Hf", 0.7005, 0.4795, 0.7667], ["O", 0.535, 0.4018, 0.4139], ["O", 0.0047, 0.7312, 0.7106], ["O", 0.5172, 0.0706, 0.765], ["O", 0.1519, 0.1152, 0.4398], ["O", 0.7614, 0.4128, 0.3141], ["O", 0.7052, 0.4383, 0.5934], ["O", 0.6662, 0.7952, 0.2649], ["Ta", 0.678, 0.1896, 0.096], ["O", 0.9881, 0.694, 0.9316], ["O", 0.3619, 0.1552, 0.3668], ["Hf", 0.8132, 0.493, 0.4552], ["O", 0.2389, 0.2169, 0.0969], ["Ta", 0.2084, 0.4301, 0.5932], ["O", 0.9505, 0.5831, 0.4066], ["O", 0.8671, 0.8641, 0.1019], ["O", 0.3429, 0.4458, 0.9552], ["O", 0.9265, 0.9691, 0.8028], ["O", 0.5063, 0.2622, 0.8974], ["Ta", 0.5005, 0.097, 0.2834], ["Hf", 0.1995, 0.0527, 0.0099], ["Ta", 0.059, 0.061, 0.7649], ["Hf", 0.5853, 0.0485, 0.5841], ["O", 0.6982, 0.1238, 0.9407], ["Hf", 0.5362, 0.3667, 0.5757], ["O", 0.4201, 0.6569, 0.6026], ["O", 0.1879, 0.4912, 0.1328], ["O", 0.197, 0.0277, 0.1892], ["O", 0.6588, 0.0292, 0.1723], ["O", 0.077, 0.1311, 0.9083], ["Hf", 0.5862, 0.4093, 0.2471], ["O", 0.7252, 0.8168, 0.8242], ["Ta", 0.6289, 0.1942, 0.8124], ["O", 0.4119, 0.5852, 0.3229], ["O", 0.3651, 0.2986, 0.5618]]}, "notes_on_the_results": {"known_limit": "Against 12 measured cases on GaN and SiC, ten of this method's conduction edges were within about 0.8 eV, as often high as low. MgO's was about 3 eV too low, and that of an oxide of Al and Ti 1.5 eV too high. So a change in the barrier for electrons between insulators was no better than predicting none. "}, "run_times": ["r²SCAN and HSE06 on the channel's crystal in our DFT code (8 atoms): 8 s on 16 vCPUs (Intel Xeon).", "melt, quench and vibrations of the glass with PET-MAD, 6 runs (104 atoms): 1,534 to 1,599 s each on 4 vCPUs (AMD EPYC).", "r²SCAN relaxation of the glass in our DFT code, 6 runs (104 atoms): 231 to 659 s each on 16 vCPUs (AMD EPYC, Intel Xeon).", "levels of the glass in our DFT code, once with HSE06 and twice with dielectric-dependent PBE0, 6 runs (104 atoms): 315 to 992 s each on 16 vCPUs (AMD EPYC, Intel Xeon).", "melt and quench of the insulator on the channel with PET-MAD, 10 runs (271 atoms): 1,010 to 1,576 s each on 16 vCPUs (AMD EPYC).", "r²SCAN relaxation of the stack in our DFT code, 10 runs (367 atoms): 183 to 629 s each on 16 vCPUs (AMD EPYC, Intel Xeon)."]}